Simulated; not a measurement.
{"formula": "HfCl2F2", "space_group": "P2/c", "property": "spin–orbit splittings at the band edges", "method": {"name": "r²SCAN with spin–orbit coupling", "program": "dft", "known_error": "In our tests on 11 semiconductors with no atom heavier than tellurium, r²SCAN's split-off energies were typically 5% under the measured ones (in Carrier and Wei, arXiv:cond-mat/0403409), while its gaps are usually too narrow, and its spin splittings have had only one test against measurement (Sakano et al., arXiv:1205.3005)."}, "notes": ["The bands, and so the gap, were made self-consistent with spin–orbit coupling, with no atom moved.", "The crystal has an inversion, which with time reversal keeps every level twofold, so no band's spins are split.", "The remaining notes are on the crystal's structure and ground state.", "The gap of a halide in r²SCAN+rVV10 is typically 25 to 35% too narrow, by our tests."], "structure": {"cell": {"a": 5.582, "b": 7.813, "c": 5.173, "beta": 97.79}, "sites": [["Hf", "2e", 0, 0.1458, 0.25], ["Cl", "4g", 0.2745, 0.3323, 0.4726], ["F", "4g", 0.1848, 0.0717, 0.9579]], "relaxed_in": "r²SCAN+rVV10", "starting_structure": "a calculated one, made by putting other elements into a structure from the Materials Project or the Crystallography Open Database and relaxing it with the learned potential PET-OMat"}, "values": {"r²SCAN_gap_without_the_coupling_eV": 5.05, "r²SCAN_gap_with_the_coupling_eV": 5.02, "valence_top_at": "Γ", "conduction_bottom_at": "Γ", "valence_spin_splitting_meV": 0, "valence_spin_splitting_coefficient_α_eV_Å": 0, "conduction_spin_splitting_meV": 0, "conduction_spin_splitting_coefficient_α_eV_Å": 0}, "ground_state": {"method": "r²SCAN+rVV10", "program": "dft", "energy_above_hull_meV_per_atom": 92, "magnetic_order": "none"}, "notes_on_the_results": {"notes": ["Without the coupling, the valence edge at Γ has three levels within 291 meV. With it, the second pair of levels there lies 133 meV lower than the first, and the third 296 meV lower. The closest fit to one threefold level has a split-off energy of 49 meV. That doesn't count as a value, since unrelated levels can fit so small an energy by chance.", "Without the coupling, the conduction edge isn't a threefold level that lies clear of the other bands, so it gets no split-off energy."]}, "run_times": {"this_property": ["r²SCAN single point, 2 runs (10 atoms): 14 s (40 k-points) and 24 s (168 k-points) on 4 vCPUs (Intel Xeon).", "r²SCAN single point with band energies (10 atoms, 40 k-points, bands at 100 k-points): 11 s on 16 vCPUs (Intel Xeon).", "r²SCAN single point with band energies, 2 runs (10 atoms, 40 k-points): 11 s (bands at 10 k-points) and 12 s (bands at 15 k-points) on 4 vCPUs (Intel Xeon).", "r²SCAN+SOC single point with band energies (10 atoms, 40 k-points, with a search for the band edges over many further k-points): 15 s on 16 vCPUs (Intel Xeon).", "Together these used 11 vCPU-minutes."]}}